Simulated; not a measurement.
{"formula": "TlAgTe2", "space_group": "I-4m2", "property": "relaxed structure and ground state", "method": {"name": "rev-vdW-DF2", "program": "VASP 6.6.1", "in_general": "The crystal is relaxed with density functional theory in VASP, a plane-wave PAW code, using rev-vdW-DF2, a nonlocal van der Waals functional, with spin. DFT starts from a learned potential's guess (PET-MAD or PET-OMat) where that lies near the starting structure, and from the starting structure too where the guess goes far. A few collinear magnetic orders are tried wherever a moment survives, and the relaxation keeps the starting symmetry unless such an order lowers it. All this is at 0 K, for perfectly ordered crystals, without zero-point energy, spin–orbit coupling or a Hubbard U. VASP gives the energies, forces and stresses, and our own optimiser moves the atoms and the cell, with the stress corrected for the finite cutoff."}, "caution": "Some of these results are doubtful; see the notes after them.", "values": {"volume_Å3_per_atom": 29.29, "density_g_per_cm3": 8.04, "formation_energy_eV_per_atom": -0.018, "band_gap_eV": 0.0, "magnetic_order": "none"}, "structure": {"cell": {"a": 3.515, "c": 18.967}, "sites": [["Tl", "2a", 0, 0, 0], ["Ag", "2c", 0, 0.5, 0.25], ["Te", "4e", 0, 0, 0.3656]], "relaxed_in": "rev-vdW-DF2", "starting_structure": "a calculated one from the Materials Project", "before_relaxation": {"space_group": "I-4m2", "cell": {"a": 3.569, "c": 19.01}, "sites": [["Tl", "2a", 0, 0, 0], ["Ag", "2c", 0, 0.5, 0.25], ["Te", "4e", 0, 0, 0.3653]]}}, "notes_on_the_results": {"notes": ["Relaxed TlAgTe₂: space group I-4m2, 4 atoms in the primitive cell, 29.29 Å³ per atom, 8.04 g/cm³", "Neighbours: Tl has 4 Tl at 3.51 Å and 8 Te at 3.56 Å. Ag has 4 Te at 2.81 Å and 4 Ag at 3.51 Å. Te has 2 Ag at 2.81 Å (77° apart) and 4 Tl at 3.56 Å.", "Formation energy: −0.018 eV per atom, from hcp Tl (space group P6_3/mmc), fcc Ag (space group Fm-3m) and trigonal Te (space group P3_121).", "Magnetism: no moments. No lower state came from starting with parallel spins.", "Band gap (rev-vdW-DF2): none, so it is a metal. The density of states at the Fermi level, averaged over about 0.1 eV, is 0.39 per eV per atom."], "on_the_method": {"caveats": ["This structure dates from 1964 and is doubtful: its published cell changes greatly when it is relaxed."]}}, "run_times": {"this_calculation": ["The learned potential PET-MAD, first guess at the structure, which DFT may not use (4 atoms): 10 s on 4 vCPUs (AMD EPYC).", "VASP, rev-vdW-DF2 single point, 3 runs (4 atoms, light settings): from 23 s (49 k-points, spin-polarised) to 35 s (243 k-points, spin-polarised) on 16 vCPUs (AMD EPYC), summing to 84 s.", "The learned potential PET-OMat, finite-difference Hessian to precondition DFT's relaxation, 2 runs (4 atoms): 6 to 7 s each on 4 vCPUs (AMD EPYC).", "VASP, rev-vdW-DF2 relaxation, 2 runs (4 atoms): 2.3 min (243 k-points, 6 steps) and 3.2 min (1,125 k-points, 4 steps) on 16 vCPUs (Intel Xeon).", "VASP, rev-vdW-DF2 single point with band energies (4 atoms, 512 k-points, bands at 127 k-points): 95 s on 16 vCPUs (AMD EPYC).", "Together these used 2.3 vCPU-hours."]}}